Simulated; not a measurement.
{"formula": "Ba2Mg(BO3)2", "space_group": "R-3m", "property": "point defect", "of": {"defect": "Mg vacancy"}, "method": {"name": "r²SCAN supercell at one k-point, searched from several starting structures in PBEsol, corrected for its size, and set against HSE06's band edges", "program": "VASP 6.6.1, with our DFT code for the band edges and the permittivity, and pydefect 0.10.1 for the correction", "known_error": "This sort of defect wasn't checked systematically, but donors' levels deeper than 0.1 eV were 0.4 eV from measured ones on average, and anion vacancies' 0.6 eV, and localised holes were up to 0.8 eV too deep; formation energies were 0.5 eV off for Schottky and Frenkel pairs, nearly all in halides, and a like calculation of neutral oxygen vacancies was 0.8 eV off."}, "notes": ["Charges from +2 to −2 were calculated, in a supercell of 66 atoms whose images lie 9.9 Å apart. There, at one mean-value k-point, away from Γ, VASP relaxed 24 defect structures with PBEsol, and then, with r²SCAN, the best at each charge that the defect held. A relaxation stops, often at its first step in the second functional, once it is predicted to gain under 4 meV more in the first or 8 meV in the second, and that gain is counted. One that runs out of steps may have up to 50 meV left. The size correction (after Kumagai and Oba) uses a static permittivity of 10.7 to 12.5 by axis.", "At a charge of 0 or above, the vacancy's holes can bond the anions around it in many ways. So further starting structures brought those anions together, or moved one towards the empty site. The most promising new structures, if any, were also relaxed in r²SCAN, and count where it finds them clearly lower. A still lower one isn't ruled out.", "The remaining notes are on the crystal's structure and ground state.", "The gap in r²SCAN is typically 20 to 30% too narrow, by our tests."], "caution": "Some of these results are doubtful; see the notes after them.", "values": {"host_band_gap_eV": 6.61, "stable_charges": [0, -1, -2], "transition_levels": [{"charges": "0/-1", "above_valence_band_eV": null, "below_conduction_band_eV": null}, {"charges": "-1/-2", "above_valence_band_eV": 1.39, "below_conduction_band_eV": 5.21, "kind": "hole localised at the defect"}], "formation_energy_with_fermi_level_at_valence_band_top_eV": {"+2": 4.86, "+1": 5.17, "0": 4.58, "-1": 4.62, "-2": 6.01}, "formation_energy_with_fermi_level_in_mid_gap_eV": -0.6, "growth_for_these_energies": {"favours_the_defect": "most", "chemical_potentials_from_elements_at_0_K_eV": {"Mg": -5.29}, "in_equilibrium_with": ["O₂ gas at 1000 K and 1 bar", "solid Ba₃(BO₃)₂ from our own calculations", "solid BaB₂O₄ from the Materials Project"]}, "opposite_growth": {"chemical_potentials_from_elements_at_0_K_eV": {"Mg": -1.16}, "in_equilibrium_with": ["solid MgO from the Materials Project", "solid Ba₃(BO₃)₂ from our own calculations", "solid BaB₆ from the Materials Project"], "adds_to_formation_energy_eV": 4.13}, "unpaired_electrons": {"0": 0, "-1": 1, "-2": 0}, "capture_of_a_carrier": {"charge_before": -1, "captures": "electron", "zero_phonon_line_eV": 5.22, "relaxation_energy_eV": 1.25, "mean_phonon_energy_meV": 81, "huang_rhys_factor": null, "classical_barrier_to_nonradiative_capture_eV": 3.15, "emission_peak_if_radiative_eV": 3.97, "emission_width_at_300_K_eV": 0.78}}, "structure": {"cell": {"a": 5.352, "c": 16.563}, "sites": [["Ba", "6c", 0, 0, 0.2238], ["Mg", "3a", 0, 0, 0], ["B", "6c", 0, 0, 0.4101], ["O", "18h", 0.1495, 0.8505, 0.5908]], "relaxed_in": "r²SCAN", "starting_structure": "a measured one from the Crystallography Open Database"}, "ground_state": {"method": "r²SCAN", "program": "our DFT code", "energy_above_hull_meV_per_atom": 0, "magnetic_order": "none"}, "notes_on_the_results": {"notes": ["Aligned by the mean electrostatic potential, HSE06's valence-band top lies 0.86 eV below r²SCAN's, and its conduction-band bottom 0.24 eV above r²SCAN's, whose gap is 5.50 eV with the supercell's settings. Unless it is said below, a deep level stays put while those edges move, so its depth changes by that edge's shift.", "The level (0/−1) isn't settled, since if the localised hole comes out too deep, it comes out too near the valence band. The crossing (0/−2) doesn't depend on that, and lies 0.72 eV above the valence-band top. At the level (−1/−2) the hole is localised on a pair of O that were 2.38 Å apart. Its energy is taken from the orbital that it empties, in the distorted cell with that orbital filled, since r²SCAN would spread it out, and moves with the valence-band top from r²SCAN to HSE06. No positive state was found to be stable in the gap (though the crossing (+2/0) lies only 0.14 eV inside the valence band).", "At a charge of −2, its 6 nearest O (at first 2.12 Å away) move about 0.3 Å outwards. At a charge of 0, one O atom nearby moves 1.1 Å, and then has 1 B at 1.47 Å and 1 O at 1.52 Å, while 3 other O atoms move 0.5 to 1.0 Å. At a charge of −1 the defect has the localised hole. It is shared by two O, which close from 2.38 to 2.21 Å and hold 61% and 27% of its orbital.", "At a charge of +2 it or the atoms near it can rearrange, but the best such structure that was found misses being stable by 0.28 eV where it comes nearest: one O atom nearby moves 1.7 Å, and then has 2 O at 1.49 Å.", "At a charge of −1 the defect can capture an electron from the conduction-band bottom, which frees 5.22 eV. The atoms then move, by 4.2 amu^½ Å in mass-weighted distance, and give 1.25 eV to phonons, so the emission peaks at 3.97 eV. Of that relaxation, 0.38 eV is the correction for the cell's size, mostly for the ions' polarisation beyond it. The motion and its forces are only those within the cell. By the forces that set off that motion, the phonons' mean energy is 81 meV, and so the Huang–Rhys factor is 15. That makes the band 0.75 eV wide at half its height in the cold, and 0.78 eV at 300 K. The two states' parabolas cross 3.2 eV up, which is the classical barrier to capture without light. Any error in HSE06's gap passes into these energies. Stiff modes rule the phonons' mean energy, and far softer ones the atoms' motion, so that Huang–Rhys factor can't be trusted. The electron is taken from its band's edge, though by this method it first traps itself in this crystal, by 0.84 eV, which would lower the zero-phonon line by as much. In our tests in GaN, this method's emission peaks were 0.15 to 0.9 eV too low.", "By this method a hole also traps itself in the perfect crystal, by 0.44 eV, so no more than the rest of its depth binds it to the defect.", "These numbers aren't settled, and are only for information. Counted from the valence-band top, the runs put the level (0/−1) at 0.04 eV.", "O₂ is taken as no richer than at 1000 K and 1 bar, and all else is at 0 K. With the Fermi level less than 3.60 eV below the conduction-band bottom its energy is below zero, so it would form until it had pushed the Fermi level back.", "The charge −1 may not be stable, since its hole moves with a band edge that may lie far beyond HSE06's. Only the nearest neighbours are listed, so longer bonds may be left out. HSE06 often makes so wide a gap too narrow, by a few tenths of an eV or, in the widest, by over 2 eV, so levels may lie further from one edge or both than is given, and one just inside the true gap may be missed. The edges' error also passes into the formation energies of charged states, and of those with a shallow or localised carrier."]}, "run_times": {"this_property": ["Our DFT code, r²SCAN single point (11 atoms, 108 k-points): 3 s on 4 vCPUs (AMD EPYC 9R45).", "Our DFT code, HSE06 single point with band energies (11 atoms, 50 k-points, bands at 1 k-point): 16 s on 16 vCPUs (AMD EPYC).", "Our DFT code, r²SCAN single point with band energies (11 atoms, 196 k-points, bands at 4 k-points): 7 s on 4 vCPUs (AMD EPYC).", "Our DFT code, r²SCAN DFPT Γ-point phonons, permittivity and Born charges with their ground state (11 atoms, 108 k-points, further k-points of its own for the field's response): 48 s on 4 vCPUs (Intel Xeon 6975P-C).", "pydefect, finite-size charge corrections, 32 runs: 2 to 7 s each on 4 vCPUs (AMD EPYC), summing to 88 s.", "Its runs, timed or not, include those on the perfect crystal, and any on an element, but not those behind its hull of competing phases."]}}